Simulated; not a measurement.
{"formula": "PbS", "space_group": "Fm-3m", "property": "the optical frequencies, with the atoms that move in each", "method": {"name": "lattice dynamics at Γ, starting from the crystal as relaxed in rVV10", "program": "VASP 6.6.1", "run_in": "rVV10", "as_run": ["VASP calculated the vibrations at Γ from displacements in rVV10, for the relaxed crystal."], "in_general": "The harmonic frequencies at the zone centre of the primitive cell are calculated in the ground state's own method and magnetic order, for a metal or an insulator. They leave out the longitudinal shift, anharmonicity and the rest of the zone, so they can't show that a crystal is stable. Against 15 or more crystals' measurements, r²SCAN's and HSE06's highest frequency was typically 2 or 3% off, more if soft. Our DFT code gives the force constants, or VASP the forces on displaced atoms, from which our own scripts take them. The scripts impose the crystal's symmetry and the acoustic sum rule, and find the modes."}, "notes": ["VASP calculated the vibrations at Γ from displacements in rVV10, for the relaxed crystal."], "structure": {"cell": {"a": 6.032}, "sites": [["Pb", "4a", 0, 0, 0], ["S", "4b", 0.5, 0.5, 0.5]], "relaxed_in": "rVV10", "starting_structure": "a measured one from the Crystallography Open Database"}, "values": {"lowest_optical_vibration_at_Γ_in_cm⁻¹": 62, "highest_vibration_at_Γ_without_the_longitudinal_shift_in_cm⁻¹": 62}, "notes_on_the_results": {"notes": ["Optical vibrations at Γ in cm⁻¹: 62 (×3). Its kinetic energy is 87% S and 13% Pb. In a polar crystal these are the transverse frequencies.", "Each element's frequency in cm⁻¹, if one of its atoms moved in every primitive cell, all in step, with the other atoms held, as a root mean square over sites and directions: Pb 23 and S 58. The root mean square of all the frequencies at Γ, with the three acoustic ones as zero, is 44 cm⁻¹."]}, "run_times": {"this_calculation": ["VASP, rVV10 forces in one displaced cell for Γ phonons, 2 runs (2 atoms, 9×9×9 k-mesh): 52 to 89 s each on 16 vCPUs (AMD EPYC)."]}}